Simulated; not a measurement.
{"formula": "Sr3SbO6", "space_group": "R-3", "property": "plasma frequency and Fermi velocity", "method": {"name": "r²SCAN", "program": "The DFT code and BoltzTraP2 26.3.1", "known_error": "In our tests on 28 metals, its plasma frequencies missed the measured ones by 13% in the median and were mostly too high, most of all in the magnets Fe and FeSn, at 1.7 and 2.6 times the measured."}, "notes": ["BoltzTraP2 interpolated the bands from 342 irreducible k-points. The sums over the Fermi surface are at 300 K, without spin–orbit coupling. The plasma frequency is Drude's, unscreened. All electrons are taken to have one mean free path λ, which isn't calculated. Correlations that make electrons heavier are left out.", "These are the figures of the magnetic order that is given, and can change much with that order.", "The remaining notes are on the crystal's structure and ground state.", "r²SCAN can give a metal moments that are too large, or that the real one lacks, and can choose the wrong order."], "caution": "The crystal's structure or ground state is in some doubt; see the notes after the results.", "values": {"plasma_frequency_eV": 0.96, "rms_fermi_velocity_1e5_m_per_s": 0.87, "resistivity_times_mean_free_path_1e-16_ohm_m2": 49.7, "lowest_plasma_frequency_eV": 0.81, "highest_plasma_frequency_eV": 1.02, "resistivity_times_mean_free_path_along_best_axis_1e-16_ohm_m2": 44.8, "resistivity_times_mean_free_path_along_worst_axis_1e-16_ohm_m2": 63.4, "spin_polarisation_of_current_percent": -100}, "structure": {"cell": {"a": 9.959, "c": 11.595}, "sites": [["Sr", "18f", 0.0371, 0.2683, 0.2079], ["Sb", "3a", 0, 0, 0], ["Sb", "3b", 0, 0, 0.5], ["O", "18f", 0.0251, 0.1725, 0.8978], ["O", "18f", 0.0275, 0.1815, 0.4072]], "relaxed_in": "r²SCAN", "starting_structure": "a calculated one from the Open Quantum Materials Database"}, "ground_state": {"method": "r²SCAN", "program": "dft", "energy_above_hull_meV_per_atom": 84, "magnetic_order": "ferromagnetic"}, "notes_on_the_results": {"notes": ["The plasma frequency is 1.02 eV in the ab plane and 0.81 along c, with a root mean square of 0.96.", "The resistivity times λ is 44.8 × 10⁻¹⁶ Ω m² in the ab plane and 63.4 along c, with a harmonic mean of 49.7.", "The mean plasma frequency is 0.00 eV for the majority spin and 0.96 eV for the minority spin, which add in squares. In these sums the two spins have 0.00 and 0.77 states per eV and atom. With one relaxation time, the current's spin polarisation is 100%, in favour of the minority spin.", "The remaining notes are on the crystal's structure and ground state.", "The crystal's carriers and moments are those of holes in its anions' p bands. A functional without exact exchange spreads such holes too far, and so can a hybrid on the same symmetric structure. A real crystal would probably trap them, on single anions or in bonds between two, and not be a magnetic metal."]}, "run_times": {"this_property": ["r²SCAN single point with band energies, 5 runs (20 atoms, 432 k-points, spin-polarised): from 36 s (bands at 112 k-points) to 64 s (bands at 342 k-points) on 16 vCPUs (AMD EPYC), summing to 4.2 min.", "BoltzTraP2, band interpolation and Boltzmann transport, 3 runs (20 atoms, 13 bands): from 4 s (46 irreducible k-points) to 5 s (342 irreducible k-points) on 4 vCPUs (AMD EPYC), summing to 13 s.", "Together these used 67 vCPU-minutes."]}}